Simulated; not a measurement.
{"formula": "SnMoO2", "space_group": "P2/c", "property": "Bader charges", "method": {"name": "r²SCAN+U+rVV10 (U = 2.7 eV on Mo), with Bader's analysis of the density", "program": "our DFT code", "known_error": "In our tests on over 100 crystals, our DFT code's and VASP's mean charges of an element differed by 0.01 e in the median, and by about 0.3 e at most, in perchlorates, where our DFT code's match a calculation with all the electrons."}, "notes": ["A Bader charge is not an oxidation state: in a salt it's usually smaller, and in an alloy it also counts how the atoms share the space.", "Our own script averages the atoms' charges, and gives any maximum of the density on a bond between two like atoms of a non-metal or metalloid to those atoms.", "Electrons between the atoms, as in an electride, count as an atom's unless the density has a maximum there.", "The values leave out spin–orbit coupling.", "The remaining notes are on the crystal's structure and ground state.", "In r²SCAN+U, our DFT code puts Mo₂O₃, of which our lists have no measured sample, 0.2 eV per Mo below a mixture of Mo and MoO₂, with the metal at its fitted energy. VASP, whose U acts on other orbitals, puts it 0.1 eV above. So the energy of a reaction in which trivalent Mo changes its valence is unsure by a few tenths of an eV per Mo, which can bear on the energy above the hull.", "r²SCAN+U+rVV10 can choose the wrong magnetic order, or give one to a crystal that really has none."], "caution": "The crystal's structure or ground state is in some doubt; see the notes after the results.", "structure": {"cell": {"a": 6.972, "b": 3.18, "c": 5.63, "beta": 106.07}, "sites": [["Sn", "2e", 0, 0.2299, 0.25], ["Mo", "2f", 0.5, 0.7373, 0.25], ["O", "4g", 0.3407, 0.2366, 0.3658]], "relaxed_in": "r²SCAN+U+rVV10 (U = 2.7 eV on Mo)", "starting_structure": "a calculated one from the Alexandria database"}, "values": {"mean_charges_e": {"Sn": 0.69, "Mo": 1.93, "O": -1.31}, "mean_basin_volumes_Å3": {"Sn": 22.9, "Mo": 12.5, "O": 12.3}}, "ground_state": {"method": "r²SCAN+U+rVV10", "program": "our DFT code", "energy_above_hull_meV_per_atom": 67, "magnetic_order": "antiferromagnetic"}, "notes_on_the_results": {"notes": ["The remaining notes are on the crystal's structure and ground state.", "The crystal's relaxation began in space group P3m1 with 4 atoms in the primitive cell, and didn't keep that symmetry.", "The crystal comes out as a metal with its U, which suits insulators: a U favours moments, and an order of charges or orbitals that would open a gap can be missed.", "A U works against bonds between atoms of Mo or W, and favours moments in their place: in our tests with r²SCAN, it removed the pairs of MoO₂'s measured structure, and took the real La₂Mo₂O₇ from 9 to 67 meV per atom above the hull. Here such atoms have moments and lie near enough to bond, so those moments, the structure and any gap may be false, and the crystal may seem more stable than it is."]}, "run_times": {"this_property": ["Our DFT code, r²SCAN+U+rVV10 single point with Bader charges (16 atoms, 960 k-points, spin-polarised): 12 min on 16 vCPUs (AMD EPYC)."]}}